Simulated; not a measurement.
{"formula": "CaMg2", "space_group": "Fd-3m", "property": "orbital make-up of the electronic states", "method": {"name": "r²SCAN, with Löwdin's projections of the states", "program": "our DFT code", "known_error": "In our tests on 61 crystals, our DFT code and VASP agreed within 0.05 eV on a centre and 1 point on a share nine times in ten, but another choice of orbitals often changes a share by 10 to 60% of itself, and typically moves a centre by 0.1 eV, or by 0.3 for an early metal's d and 0.7 for a metal's p."}, "notes": ["Our DFT code projects the states on free atoms' orbitals, made orthogonal by Löwdin's method, and our own script averages over energy, so counts and shares are approximate.", "Densities of states are of both spins, and are converged to about 5%, except beside narrow peaks and in dips. Those at the Fermi level are averaged over about 0.1 eV, so beside a steep edge they take in its tail.", "The empty d shell of Ca is projected on for the shares, and not for the counts.", "The d shell of Ca is wide enough to take in part of the neighbours' states, so its weight at the Fermi level can be too high."], "caution": "Some of these results are doubtful; see the notes after them.", "structure": {"origin_choice": 2, "cell": {"a": 8.791}, "sites": [["Ca", "8a", 0.125, 0.125, 0.125], ["Mg", "16d", 0.5, 0.5, 0.5]], "relaxed_in": "r²SCAN", "starting_structure": "a calculated one from the Materials Project"}, "values": {"states_at_the_fermi_level_per_eV_per_atom": 0.6, "mean_states_per_eV_per_atom_in_ranges_from_the_fermi_level": {"−1.5 to 0 eV": 0.53, "−0.3 to 0 eV": 0.57, "0 to 0.3 eV": 0.62, "0 to 1.5 eV": 0.7}, "shares_at_the_fermi_level_percent": {"Ca 3d": 44, "the rest": 56}, "states_at_the_fermi_level_per_eV_per_atom_of_its_element": {"Ca 3d": 0.79}}, "ground_state": {"method": "r²SCAN", "program": "our DFT code", "energy_above_hull_meV_per_atom": 0, "magnetic_order": "none"}, "notes_on_the_results": {"notes": ["This analysis names no shell of its elements.", "Within 1.5 eV of the Fermi level the density of states, per eV and atom and averaged over about 0.1 eV, is highest (0.94) at +1.25 eV. Within 1.5 eV of the Fermi level it is lowest (0.39) at −1.10 eV.", "The rest of the states lies in shells that aren't named, such as most elements' outer s, or in no orbital, as between the atoms. At the Fermi level it is so large that the named shells are a poor description. Most metals' empty p shells aren't projected on, so their neighbours' counts and shares take in part of that weight."]}, "run_times": {"this_property": ["Our DFT code, r²SCAN single point with density of states (6 atoms, 7×7×7 k-mesh, 13×13×13 k-mesh for the density of states): 12 s on 4 vCPUs (AMD EPYC)."]}}